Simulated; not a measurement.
{"material": "amorphous Ge₁O₁.₇₁N₀.₁₉ on GaN", "family": "amorphous insulators on GaN and silicon carbide", "design": {"channel": "GaN", "host": "Ge", "guest": null, "share": 0.5, "nitrogen": 0.1}, "what": "one cell of amorphous Ge₁O₁.₇₁N₀.₁₉", "formula": "Ge40N8O68", "method": "Quenched from the melt with the learned potential PET-MAD, which also gave the vibrations, and relaxed with its cell in r²SCAN (our DFT code). The gap with vibrations is from one snapshot, so its difference from the gap at rest is noisy. A gap is at Γ. It passes over one filled level for every 20 anions, and up to as many empty ones that are spread over fewer than ten atoms. The optical permittivity is from r²SCAN in VASP.", "check_against_measurements": {"summary": "Barriers for holes were compared with 18 photoemission values from three groups, mostly of simple oxides on GaN. A change of insulator within one group's values was 0.63 eV off, against 1.03 eV for predicting no change, but among the metal oxides alone it was hardly better than predicting no change. Barriers for electrons failed the same check (1.6 eV off, no better than no change), and oxynitrides, the interface's own dipole and the other properties are unchecked.", "properties": {"barrier for holes": {"bar": "missed, with an error in a change of 0.63 eV, where 0.5 was allowed and predicting no change gives 1.03", "least_change_taken_as_resolved": "0.65 eV"}}, "failed": {"barrier for electrons": "an error in a change of 1.63 eV, against a bar of 0.50 and 1.60 for predicting no change"}}, "known_limit": "Against 12 measured cases on GaN and SiC, ten of this method's conduction edges were within about 0.8 eV, as often high as low. MgO's was about 3 eV too low, and that of an oxide of Al and Ti 1.5 eV too high. So a change in the barrier for electrons between insulators was no better than predicting none.", "caveats": ["By our own rule, a cell is partly crystallised if its cations' strongest Bragg peak is over half a perfect crystal's. Glassy ones have 0.15 to 0.4 of it, and some lie between.", "The hybrid's gaps of these glasses can miss those of real films by about 2 eV either way. Silica's is 9.9 eV against a measured 8.9 (Afanas'ev and Stesmans, 2000), and MgO's barriers on GaN are 2.3 eV for holes and 0.1 for electrons, against a measured 1.2 and 2.8 (Supardan and colleagues, 2019)."], "quench_ps": 14.7, "partly_crystallised": false, "density_g_cm3": 3.777, "optical_permittivity_zz": 2.85, "gap_ev": {"r2scan": 2.986, "hse06": 3.984, "dielectric_dependent_pbe0": 5.681, "dielectric_dependent_pbe0_with_vibrations": 5.172}, "cations": {"Ge": {"anions_around": 3.975, "median_bond_angstrom": 1.754}}, "largest_force_left_ev_angstrom": 0.061, "structure_from_learned_potential": {"lattice_angstrom": [[12.218, 0.0, 0.0], [0.0, 12.218, 0.0], [0.0, 0.0, 12.218]], "sites_fractional": [["O", 0.134, 0.7772, 0.9639], ["Ge", 0.4237, 0.9131, 0.4252], ["N", 0.4673, 0.3661, 0.418], ["O", 0.0143, 0.0775, 0.6265], ["Ge", 0.6967, 0.9892, 0.7403], ["O", 0.0468, 0.3022, 0.6243], ["Ge", 0.6634, 0.1345, 0.1886], ["O", 0.5887, 0.6977, 0.8746], ["Ge", 0.5457, 0.7857, 0.7719], ["O", 0.8698, 0.432, 0.2705], ["O", 0.1933, 0.922, 0.8013], ["Ge", 0.5736, 0.2671, 0.3942], ["O", 0.1066, 0.3289, 0.8498], ["Ge", 0.4619, 0.1335, 0.0488], ["O", 0.7527, 0.0291, 0.2277], ["O", 0.4446, 0.4631, 0.1483], ["Ge", 0.3653, 0.6255, 0.6788], ["Ge", 0.2805, 0.5483, 0.9293], ["N", 0.7581, 0.5328, 0.8512], ["Ge", 0.3917, 0.5946, 0.1574], ["O", 0.2979, 0.9882, 0.362], ["O", 0.4055, 0.0936, 0.9249], ["O", 0.4695, 0.8834, 0.8486], ["O", 0.894, 0.3544, 0.9616], ["O", 0.6486, 0.8598, 0.7015], ["Ge", 0.7742, 0.8977, 0.1765], ["O", 0.2455, 0.687, 0.6208], ["O", 0.3651, 0.7825, 0.4176], ["Ge", 0.2241, 0.0698, 0.4624], ["O", 0.9027, 0.025, 0.4365], ["O", 0.7351, 0.2879, 0.8024], ["Ge", 0.0248, 0.0849, 0.0854], ["O", 0.4702, 0.9762, 0.5387], ["O", 0.3381, 0.6139, 0.8181], ["O", 0.7998, 0.7289, 0.484], ["O", 0.9633, 0.1759, 0.8259], ["O", 0.5791, 0.075, 0.7574], ["Ge", 0.9597, 0.4875, 0.3648], ["Ge", 0.4156, 0.3828, 0.5621], ["N", 0.9314, 0.4599, 0.7557], ["O", 0.4649, 0.7297, 0.6688], ["Ge", 0.0784, 0.6403, 0.2611], ["Ge", 0.0566, 0.6576, 0.9807], ["O", 0.0303, 0.6726, 0.7706], ["Ge", 0.1021, 0.9045, 0.9119], ["Ge", 0.8175, 0.7162, 0.3455], ["Ge", 0.7227, 0.2307, 0.6693], ["O", 0.1393, 0.7528, 0.326], ["O", 0.4922, 0.685, 0.2018], ["O", 0.884, 0.8906, 0.6258], ["O", 0.1148, 0.1348, 0.4045], ["Ge", 0.9336, 0.3883, 0.6159], ["O", 0.0639, 0.2204, 0.0551], ["O", 0.8503, 0.8743, 0.0576], ["Ge", 0.2261, 0.0199, 0.7041], ["Ge", 0.9831, 0.1069, 0.351], ["O", 0.8533, 0.8352, 0.2786], ["O", 0.9187, 0.6522, 0.9425], ["O", 0.0948, 0.5064, 0.317], ["O", 0.8217, 0.6865, 0.6985], ["Ge", 0.8143, 0.398, 0.848], ["Ge", 0.1121, 0.646, 0.6545], ["O", 0.331, 0.4144, 0.948], ["Ge", 0.8912, 0.7522, 0.5925], ["Ge", 0.8621, 0.964, 0.9467], ["N", 0.5841, 0.1758, 0.515], ["N", 0.4827, 0.2668, 0.6468], ["O", 0.7412, 0.9756, 0.8764], ["O", 0.3256, 0.6318, 0.0371], ["O", 0.3606, 0.0848, 0.1428], ["O", 0.1848, 0.1517, 0.7367], ["O", 0.1197, 0.9984, 0.0206], ["O", 0.14, 0.5036, 0.6807], ["Ge", 0.4501, 0.1256, 0.5765], ["Ge", 0.2817, 0.7554, 0.3023], ["N", 0.591, 0.2642, 0.5978], ["O", 0.292, 0.6181, 0.2597], ["O", 0.6739, 0.6058, 0.0681], ["O", 0.9679, 0.9178, 0.8621], ["O", 0.9427, 0.478, 0.505], ["Ge", 0.8087, 0.3035, 0.2898], ["O", 0.8214, 0.3051, 0.594], ["Ge", 0.885, 0.6148, 0.8046], ["Ge", 0.3173, 0.3525, 0.3668], ["O", 0.4889, 0.9427, 0.2982], ["Ge", 0.0493, 0.1882, 0.7107], ["N", 0.1314, 0.5389, 0.9277], ["Ge", 0.8897, 0.0258, 0.581], ["O", 0.591, 0.0779, 0.0771], ["O", 0.9389, 0.6336, 0.3286], ["O", 0.9252, 0.2363, 0.3418], ["O", 0.0119, 0.0478, 0.2227], ["Ge", 0.6319, 0.6901, 0.1734], ["O", 0.5597, 0.1795, 0.2773], ["O", 0.6503, 0.8306, 0.156], ["Ge", 0.0815, 0.4642, 0.8068], ["O", 0.8973, 0.085, 0.0173], ["O", 0.3706, 0.0479, 0.7064], ["O", 0.7056, 0.6486, 0.2905], ["O", 0.5544, 0.4649, 0.9335], ["Ge", 0.4612, 0.0208, 0.8174], ["O", 0.2807, 0.3879, 0.5078], ["O", 0.4324, 0.5097, 0.6302], ["Ge", 0.0038, 0.2666, 0.9329], ["O", 0.7059, 0.325, 0.3842], ["O", 0.3276, 0.1589, 0.5009], ["Ge", 0.4562, 0.4041, 0.0163], ["O", 0.7552, 0.2452, 0.1702], ["O", 0.0222, 0.7009, 0.5538], ["O", 0.3053, 0.8479, 0.1909], ["Ge", 0.3676, 0.9717, 0.2246], ["O", 0.2068, 0.9738, 0.5682], ["O", 0.0521, 0.6445, 0.125], ["Ge", 0.6435, 0.578, 0.93], ["O", 0.4881, 0.2713, 0.0511], ["N", 0.7722, 0.0843, 0.6541]]}, "structure_after_r2scan": {"lattice_angstrom": [[12.195, -0.085, 0.056], [-0.085, 12.278, -0.118], [0.056, -0.118, 12.058]], "sites_fractional": [["O", 0.1291, 0.7819, 0.9747], ["Ge", 0.5142, 0.8725, 0.4325], ["N", 0.4644, 0.3653, 0.4114], ["O", 0.0077, 0.0763, 0.6288], ["Ge", 0.6904, 0.9873, 0.7423], ["O", 0.0439, 0.3021, 0.6249], ["Ge", 0.6738, 0.1392, 0.1814], ["O", 0.5869, 0.6969, 0.8692], ["Ge", 0.5431, 0.7821, 0.7652], ["O", 0.898, 0.4264, 0.2629], ["O", 0.1821, 0.9195, 0.7983], ["Ge", 0.5821, 0.282, 0.3817], ["O", 0.1024, 0.3327, 0.8505], ["Ge", 0.4645, 0.1343, 0.052], ["O", 0.7463, 0.0296, 0.2325], ["O", 0.4218, 0.4642, 0.1487], ["Ge", 0.3646, 0.6201, 0.6708], ["Ge", 0.2817, 0.5508, 0.9244], ["N", 0.7557, 0.533, 0.8547], ["Ge", 0.3815, 0.6002, 0.16], ["O", 0.2539, 0.9738, 0.3319], ["O", 0.404, 0.0815, 0.9329], ["O", 0.4633, 0.877, 0.8404], ["O", 0.8895, 0.3581, 0.9632], ["O", 0.6486, 0.8566, 0.6984], ["Ge", 0.765, 0.8962, 0.1865], ["O", 0.2453, 0.6817, 0.6162], ["O", 0.3712, 0.801, 0.4241], ["Ge", 0.226, 0.0548, 0.4506], ["O", 0.9, 0.0237, 0.4361], ["O", 0.7304, 0.2887, 0.8025], ["Ge", 0.0191, 0.0887, 0.087], ["O", 0.4878, 0.9749, 0.5471], ["O", 0.3409, 0.616, 0.8131], ["O", 0.7951, 0.7237, 0.4899], ["O", 0.9582, 0.1794, 0.8265], ["O", 0.577, 0.0729, 0.7679], ["Ge", 0.967, 0.5024, 0.3635], ["Ge", 0.413, 0.3697, 0.5587], ["N", 0.9283, 0.4602, 0.7562], ["O", 0.4711, 0.7168, 0.6584], ["Ge", 0.1239, 0.641, 0.2587], ["Ge", 0.0595, 0.6572, 0.9872], ["O", 0.0305, 0.6704, 0.7733], ["Ge", 0.0969, 0.9042, 0.9145], ["Ge", 0.8171, 0.7123, 0.3486], ["Ge", 0.7198, 0.2265, 0.6681], ["O", 0.1388, 0.7699, 0.3233], ["O", 0.4886, 0.6735, 0.2177], ["O", 0.8831, 0.8899, 0.6281], ["O", 0.1147, 0.136, 0.4181], ["Ge", 0.9319, 0.3873, 0.6127], ["O", 0.0555, 0.2244, 0.0566], ["O", 0.8384, 0.8709, 0.0635], ["Ge", 0.2214, 0.0185, 0.7034], ["Ge", 0.9853, 0.1116, 0.3601], ["O", 0.8439, 0.8368, 0.288], ["O", 0.9212, 0.6466, 0.9498], ["O", 0.1072, 0.5189, 0.3324], ["O", 0.8214, 0.6902, 0.7082], ["Ge", 0.8105, 0.399, 0.8492], ["Ge", 0.1103, 0.6455, 0.6528], ["O", 0.3259, 0.4164, 0.9396], ["Ge", 0.8877, 0.7517, 0.596], ["Ge", 0.8552, 0.9575, 0.9515], ["N", 0.598, 0.1856, 0.4957], ["N", 0.4819, 0.2515, 0.6334], ["O", 0.7372, 0.9687, 0.8777], ["O", 0.3289, 0.6364, 0.0327], ["O", 0.3706, 0.0928, 0.1543], ["O", 0.1797, 0.1504, 0.7388], ["O", 0.1145, 0.0045, 0.0196], ["O", 0.1359, 0.5032, 0.6757], ["Ge", 0.4655, 0.114, 0.5441], ["Ge", 0.2824, 0.7971, 0.3157], ["N", 0.5924, 0.2628, 0.5914], ["O", 0.2777, 0.64, 0.2563], ["O", 0.6655, 0.6117, 0.0674], ["O", 0.9613, 0.9077, 0.8677], ["O", 0.9408, 0.4773, 0.5035], ["Ge", 0.8218, 0.3087, 0.2908], ["O", 0.8186, 0.3028, 0.5925], ["Ge", 0.8845, 0.6143, 0.8091], ["Ge", 0.3167, 0.329, 0.3643], ["O", 0.492, 0.9804, 0.3217], ["Ge", 0.0468, 0.1884, 0.7099], ["N", 0.1333, 0.5434, 0.9231], ["Ge", 0.8846, 0.0229, 0.581], ["O", 0.6008, 0.0901, 0.0657], ["O", 0.9384, 0.6382, 0.3303], ["O", 0.921, 0.2372, 0.3641], ["O", 0.0079, 0.058, 0.2261], ["Ge", 0.6259, 0.6884, 0.1819], ["O", 0.5694, 0.1995, 0.2601], ["O", 0.6391, 0.8293, 0.1686], ["Ge", 0.0791, 0.4652, 0.8044], ["O", 0.8913, 0.0805, 0.02], ["O", 0.3623, 0.0427, 0.7102], ["O", 0.706, 0.6425, 0.2905], ["O", 0.5471, 0.4672, 0.9349], ["Ge", 0.4538, 0.0156, 0.8154], ["O", 0.2771, 0.3592, 0.5084], ["O", 0.4231, 0.4977, 0.6278], ["Ge", 0.9986, 0.2706, 0.9345], ["O", 0.7095, 0.3522, 0.3687], ["O", 0.3417, 0.1396, 0.4673], ["Ge", 0.4461, 0.4044, 0.0157], ["O", 0.779, 0.2395, 0.1698], ["O", 0.0195, 0.7017, 0.5564], ["O", 0.3369, 0.8516, 0.1901], ["Ge", 0.3769, 0.9824, 0.2423], ["O", 0.2009, 0.9737, 0.5661], ["O", 0.0652, 0.6294, 0.1299], ["Ge", 0.6369, 0.58, 0.9287], ["O", 0.4812, 0.2739, 0.044], ["N", 0.7671, 0.0812, 0.6553]]}, "run_times": ["r²SCAN and HSE06 on the channel's crystal in our DFT code (4 atoms): 11 s on 16 vCPUs (Intel Xeon).", "melt, quench and vibrations of the glass with PET-MAD, 6 runs (116 atoms): 1,190 to 2,680 s each on 4 vCPUs (AMD EPYC, Intel Xeon).", "r²SCAN relaxation of the glass in our DFT code, 6 runs (116 atoms): 173 to 667 s each on 16 vCPUs (AMD EPYC).", "levels of the glass in our DFT code, once with HSE06 and twice with dielectric-dependent PBE0, 6 runs (116 atoms): 464 to 934 s each on 16 vCPUs (AMD EPYC).", "melt and quench of the insulator on the channel with PET-MAD, 10 runs (299 atoms): 878 to 6,453 s each on 16 vCPUs (AMD EPYC, Intel Xeon).", "r²SCAN relaxation of the stack in our DFT code, 10 runs (389 atoms): 375 to 1,985 s each on 16 vCPUs (AMD EPYC, Intel Xeon)."]}